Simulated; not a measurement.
{"formula": "HfCo4Ru", "space_group": "F-43m", "property": "magnetocrystalline anisotropy and orbital moments", "method": {"name": "r²SCAN with spin–orbit coupling, by second variation with a local stand-in for r²SCAN's exchange–correlation kernel in the spins' response", "program": "dft", "known_error": "We haven't tested its orbital moments against measurements."}, "notes": ["Orbital moments are means over a site's atoms, within atomic spheres, in second variation, and positive where parallel to the atom's spin.", "The finest k-mesh has 512 points, with 54 empty bands and a smearing of 0.1 eV.", "The remaining notes are on the crystal's structure and ground state.", "r²SCAN puts the magnetic metals Cr, Fe and Co too low in energy beside many of their compounds, so one that has been made can seem unstable, most of all where that element is among its competing phases.", "The magnetic orders were compared without spin–orbit coupling, which is strong on Ru, and can change which is lowest.", "r²SCAN can give a metal moments that are too large, or that the real one lacks, and can choose the wrong order."], "values": {"anisotropy_constant_MJ_per_m3": null, "spin_magnetisation_T": 1.18, "orbital_moments_μB": {"spins along a": {"Hf": -0.024, "Co": 0.093, "Ru": 0.063}}}, "structure": {"cell": {"a": 6.744}, "sites": [["Hf", "4a", 0, 0, 0], ["Co", "16e", 0.6257, 0.6257, 0.6257], ["Ru", "4c", 0.25, 0.25, 0.25]], "relaxed_in": "r²SCAN", "starting_structure": "a calculated one from the Alexandria database"}, "ground_state": {"method": "r²SCAN", "program": "dft", "energy_above_hull_meV_per_atom": 102, "magnetic_order": "ferromagnetic"}, "notes_on_the_results": {"notes": ["Spin–orbit coupling is added to the collinear state by second variation. In r²SCAN the spin moments within atomic spheres are Hf −0.29, Co 1.86, Ru 1.31 μB.", "The crystal and its order are cubic, so to second order in the coupling no direction is favoured. The fourth-order constant that is left isn't calculated. In a metal it is usually some hundredths of a MJ/m³, but can be much more where an atom has a large orbital moment."]}, "run_times": {"this_property": ["r²SCAN single point with force-theorem magnetic anisotropy (6 atoms, 8×8×8 k-mesh, spin-polarised): 71 s on 4 vCPUs (Intel Xeon)."]}}